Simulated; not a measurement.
{"formula": "BaY2Te4", "space_group": "Pnma", "property": "point defect", "of": {"defect": "F on Te's site", "site": ["Te", "4c", 0.3723, 0.25, 0.5292]}, "method": {"name": "HSE06 supercell at one k-point, with the atoms held where r²SCAN+rVV10 left them after a search in PBEsol, and corrected for its size", "program": "VASP 6.6.1, with our DFT code for the band gap and the permittivities, and pydefect 0.10.1 for the correction"}, "notes": ["Charges from +1 to −1 were calculated, in a supercell of 84 atoms whose images lie 13.4 Å apart. There, at one mean-value k-point, away from Γ, VASP relaxed 13 defect structures with PBEsol, and then, with r²SCAN+rVV10, the best at each charge that the defect held. A relaxation stops, often at its first step in the second functional, once it is predicted to gain under 4 meV more in the first or 8 meV in the second, and that gain is counted. One that runs out of steps may have up to 50 meV left. The size correction (after Kumagai and Oba) uses a static permittivity of 14.2 to 15.8 by axis. Of three sites it is on the one that is lowest at a charge of +1, by 0.01 and 0.15 eV in PBEsol. Its other charges were started only there, and on another site its levels may differ. Of the four sites that Te has, only three were calculated.", "Only the nearest neighbours are listed, so longer bonds may be left out.", "A shallow level's depth isn't the hybrid's own, since the model takes its mass and permittivity from the study in r²SCAN.", "The remaining notes are on the crystal's structure and ground state.", "Without spin–orbit coupling, a narrow gap in r²SCAN+rVV10 of a compound of Sb, Te, Hg or Tl can be too wide as well as too narrow.", "With spin–orbit coupling a gap in r²SCAN+rVV10 is usually too narrow, so it needn't be nearer the real one than the gap without."], "caution": "Some of these results are doubtful; see the notes after them.", "values": {"host_band_gap_eV": 1.41, "stable_charges": [1, 0], "transition_levels": [{"charges": "+1/0", "above_valence_band_eV": 1.38, "below_conduction_band_eV": 0.03, "kind": "shallow donor"}]}, "structure": {"cell": {"a": 13.708, "b": 4.458, "c": 16.193}, "sites": [["Ba", "4c", 0.2385, 0.25, 0.1695], ["Y", "4c", 0.059, 0.25, 0.3906], ["Y", "4c", 0.0815, 0.25, 0.9036], ["Te", "4c", 0.0914, 0.25, 0.5765], ["Te", "4c", 0.2956, 0.25, 0.8387], ["Te", "4c", 0.3723, 0.25, 0.5292], ["Te", "4c", 0.4726, 0.25, 0.284]], "relaxed_in": "r²SCAN+rVV10", "starting_structure": "a measured one from the Crystallography Open Database"}, "ground_state": {"method": "r²SCAN+rVV10", "program": "our DFT code", "energy_above_hull_meV_per_atom": 0, "magnetic_order": "none"}, "notes_on_the_results": {"notes": ["VASP then ran HSE06 on two of the defect's structures and on the perfect cell, with the atoms held. Those are the states that were stable in r²SCAN or might become so, and the hybrid hasn't tested any other charge. The valence-band top is the perfect cell's highest level, moved by r²SCAN's step from its k-point to the true top, and the gap of 1.4 eV is HSE06's by our DFT code. These values leave out spin–orbit coupling, which narrows the ground state's gap by 0.20 eV.", "As the Fermi level rises through the gap, the defect's charge goes from +1 to 0. (+1/0) is shallow: no deeper state of its electron was found, and a hydrogen-like model with a calculated band mass of 0.44 free-electron masses binds it by roughly 0.027 eV. No negative state was found to be stable in the gap.", "Counting from the valence-band top, the study from r²SCAN+rVV10's energies, in the same gap, has (+1/0) shallow, about 0.027 eV from the conduction-band bottom by a hydrogen-like model.", "At a charge of +1, it has 2 Y at 2.25 Å, where Te had 3 Y at 3.08 Å and 2 Ba at 3.53 Å (of which 2 Ba are now 3.96 to 4.57 Å away and 1 Y is now 3.63 Å away), and lies 1.0 Å off the site.", "In HSE06 some of the charge is in a band at a charge of 0, so that state is left out.", "At a charge of −1 the extra electrons spread widely from each of the search's usual starting structures that settled in PBEsol, whose conduction band lies too low. So four distorted starting structures were relaxed again at a k-point where that band lies 0.46 eV higher. None gave a settled structure with those electrons localised in the gap. A DX centre isn't ruled out.", "These further numbers aren't settled. A state at a charge of 0 isn't counted, since some of the charge is in a band. If it is counted, then by HSE06's own states, at +1 and 0, (+1/0) lies 0.18 eV inside the conduction band. The energy of so spread an electron depends on the cell. At its one k-point, the perfect crystal's lowest empty level lies 0.31 eV above the conduction-band bottom, and the electron gains up to 0.04 eV by exchange with itself.", "The remaining notes are on the crystal's structure and ground state.", "The ground state's band edges weren't searched for again with spin–orbit coupling, so its gap with that may be too wide."], "on_the_method": {"known_error": "Twenty donors' levels were 0.13 eV from measured ones on average, but the eight deeper than 0.1 eV were 0.3 off and the worst 1.2."}}, "run_times": {"this_property": ["Our DFT code, r²SCAN single point (28 atoms, 12 k-points): 37 s on 4 vCPUs (AMD EPYC).", "Our DFT code, r²SCAN single point (28 atoms, 60 k-points): 29 s on 16 vCPUs (AMD EPYC).", "Our DFT code, r²SCAN single point with band energies, 2 runs (28 atoms, 12 k-points): 16 s (bands at 7 k-points) and 62 s (bands at 76 k-points) on 16 vCPUs (AMD EPYC).", "Our DFT code, HSE06 single point with band energies (28 atoms, 6 k-points, bands at 2 k-points): 6.2 min on 32 vCPUs (Intel Xeon).", "Our DFT code, r²SCAN single point with band energies (28 atoms, 24 k-points, bands at 4 k-points): 62 s on 4 vCPUs (Intel Xeon Platinum 8259CL).", "Our DFT code, r²SCAN DFPT Γ-point phonons, permittivity and Born charges with their ground state (28 atoms, 24 k-points, further k-points of its own for the field's response): 13 s on one H100 GPU.", "pydefect, finite-size charge corrections, 12 runs: 2 to 3 s each on 4 vCPUs (AMD EPYC), summing to 31 s.", "Its runs, timed or not, include those on the perfect crystal, and the semilocal search for the defect's structures."]}}